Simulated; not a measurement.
{"formula": "Th3N4", "space_group": "R-3m", "property": "relaxed structure and ground state", "method": {"name": "rVV10", "program": "VASP 6.6.1", "in_general": "The crystal is relaxed with density functional theory in VASP, a plane-wave PAW code, using rVV10, a nonlocal van der Waals functional, with spin. DFT starts from a learned potential's guess (PET-MAD or PET-OMat) where that lies near the starting structure, and from the starting structure too where the guess goes far. A few collinear magnetic orders are tried wherever a moment survives, and the relaxation keeps the starting symmetry unless such an order lowers it. All this is at 0 K, for perfectly ordered crystals, without zero-point energy, spin–orbit coupling or a Hubbard U. VASP gives the energies, forces and stresses, and our own optimiser moves the atoms and the cell, with the stress corrected for the finite cutoff."}, "notes": ["Thorium has no stable isotope, so this crystal is radioactive."], "structure": {"cell": {"a": 3.908, "c": 27.833}, "sites": [["Th", "3a", 0, 0, 0], ["Th", "6c", 0, 0, 0.2219], ["N", "6c", 0, 0, 0.1324], ["N", "6c", 0, 0, 0.377]], "relaxed_in": "rVV10", "starting_structure": "a measured one from the Crystallography Open Database", "before_relaxation": {"space_group": "R-3m", "cell": {"a": 3.875, "c": 27.39}, "sites": [["Th", "3a", 0, 0, 0], ["Th", "6c", 0, 0, 0.2221], ["N", "6c", 0, 0, 0.132], ["N", "6c", 0, 0, 0.3766]]}}, "values": {"volume_Å3_per_atom": 17.53, "density_g_per_cm3": 10.18, "formation_energy_eV_per_atom": -1.711, "band_gap_eV": 1.46, "least_direct_gap_eV": 1.93, "magnetic_order": "none"}, "measured": ["Measured at an unlisted temperature: a = 3.875 Å and c = 27.390 Å (Bowman and Arnold, Acta Crystallographica B 27, 243, 1971; COD 2107066). The relaxed volume is 3.4% larger. In the measured cell, the relaxed fractional coordinates put every atom within 0.02 Å of its measured place."], "notes_on_the_results": {"notes": ["Relaxed Th₃N₄: space group R-3m, 7 atoms in the primitive cell, 17.53 Å³ per atom, 10.18 g/cm³", "Neighbours: Th1 has 6 N at 2.56 Å and 12 Th (6 at 3.83 and 6 at 3.91 Å) [ThN₆ octahedron, angles 81 to 99°]. Th2 has 7 N (3 at 2.33, 1 at 2.49 and 3 at 2.94 Å) and 12 Th (3 at 3.82, 3 at 3.83 and 6 at 3.91 Å). N1 has 4 Th (3 at 2.33 and 1 at 2.49 Å). N2 has 6 Th (3 at 2.56 and 3 at 2.94 Å).", "Formation energy: −1.711 eV per atom, from fcc Th (space group Fm-3m) and N₂ molecules.", "Magnetism: no moments survive from a start with parallel spins.", "Band gap (rVV10): 1.46 eV, indirect, from a point near k = (0.31, 0.35, 0.81) to the zone-boundary point k = (0, 0.5, 1). The least direct gap is 1.93 eV, at a point near k = (0.26, 0.37, 1). Here k is in the reciprocal axes of the conventional cell."]}, "run_times": {"this_calculation": ["VASP, rVV10 single point, 2 runs (7 atoms): 48 s (200 k-points) and 72 s (49 k-points, spin-polarised, light settings) on 16 vCPUs (AMD EPYC).", "The learned potential PET-OMat, finite-difference Hessian to precondition DFT's relaxation (7 atoms): 9 s on 4 vCPUs (AMD EPYC).", "VASP, rVV10 relaxation (7 atoms, 49 k-points, 3 steps): 76 s on 16 vCPUs (AMD EPYC).", "VASP, rVV10 single point with band energies (7 atoms, 100 k-points, bands at 108 k-points): 69 s on 16 vCPUs (AMD EPYC).", "Together these used 71 vCPU-minutes."]}}